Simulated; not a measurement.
{"material": "amorphous SiO₂/largely crystalline HfO₂ with an oxide layer of Ge", "family": "dipole layers between amorphous silica and largely crystalline hafnia", "design": {"dopant": "Ge", "codopant": null, "share": 50}, "added_cations_1e14_per_cm2": {"Ge": 7.26}, "method": "Learned potentials made this structure. NEP89 quenched the two films, and PET-MAD relaxed them, and then, with every mass set to 25 u, melted the middle of the stack at 5000 K, held it at 3200 K for 4.5 ps, cooled it to 1400 K in 9 ps and then to 100 K, and relaxed it. r²SCAN at 500 eV (PAW, Γ point, dipole correction) then relaxed it for up to 12 steps, towards 0.12 eV/Å. Atoms tagged 0 stayed where the potentials put them, and those tagged 2 moved as one body. The undoped stacks' and crystalline oxides' values were calculated beforehand in the DFT code, with the same PAW files. A threshold shift is the vacuum step of a blank, which is the same stack with a layer of HfO₂, less this stack's.", "check_against_measurements": "This method missed its check: for six elements, differences between mean shifts were 0.32 V off, where 0.25 was allowed and predicting no change gives 0.44. That supports a large change's direction, and not its size. The other quantities are unchecked. No measured shift was compared for Ge.", "limits": "There is no silicon channel, gate metal or fixed charge, and the layer was put at the interface by hand. The potentials have no explicit long-range electrostatics. PET-MAD's energies favour large dipoles more than r²SCAN's do, so it probably exaggerates differences between layers. The slab's free faces can set its gap. The melt's height is fixed by an assumed volume for each oxide, which the added thickness mostly repeats.", "note": "This is one small glass. Its step scatters from glass to glass by 0.6 to 1.2 V, depending on the layer, so only the mean of many is a prediction. A state's shares are as the DFT code divides it among the atoms, and another division would give other shares.", "zero_of_the_shifts": "The blank only adds HfO₂ to HfO₂, which should shift nothing, yet its vacuum step lies 0.26 ± 0.05 V from that of the stack with no layer, for an unknown cause. So the zero of these shifts is unsure by about that much, and those from the blank were mostly more negative than the measured ones.", "threshold_shift_of_all_cells_V": {"mean": 0.011, "standard_error": 0.078, "cells": 122, "mean_from_the_stack_with_no_layer": 0.277}, "r2SCAN": {"vacuum_step_hafnia_less_silica_eV": -1.141, "slab_gap_eV": 3.87, "highest_filled_state_shares": {"Si": 0.0, "O": 0.95, "Hf": 0.04, "Ge": 0.01}, "lowest_empty_state_shares": {"Si": 0.06, "O": 0.58, "Hf": 0.08, "Ge": 0.28}, "threshold_shift_V": -0.386, "largest_force_left_eV_per_angstrom": 1.682, "dopants": {"Ge": {"effective_coordination_number": 3.99, "oxygen_bond_angstrom": 1.777, "share_of_its_oxygens_on_Si": 0.33, "share_of_its_oxygens_on_Hf": 0.52}}, "Si_O_Si_bridges": 43, "oxygens_on_one_Si": 10, "O_O_bonds": 0}, "structure_from_the_learned_potentials": {"cell_angstrom": [10.5, 10.5, 29.0], "elements": "Si Si O O Si O Si O Si Si O O O O O O Si O O Si O O Si O O O O O Si O O O O Si O O Si Si O O Si O Si Si O O Si Si O O O O O O Si O O O O O O O Si O O Si O Si Si O O Si O O O Hf Hf O Hf Hf O Hf Hf O O O O O O Hf O O O O O O O O O Hf Hf O O O Hf Hf O O O Hf O O O O Hf O Hf O O Hf Hf O Hf Hf Hf Hf O O O O O Hf O Hf O O O O O Hf O O O Hf O O Ge O O O Ge Ge Ge Ge O O O O O O Ge O O Ge Ge O O O", "tags": "101011110001111000100001101100000001100111100011101010011100011000010001112212221112122122111221222121121112122221211122121121211122221121211122111111111111111111111111", "positions_angstrom": [[0.016, 2.961, 12.164], [3.743, 7.962, 6.092], [1.451, 5.825, 11.736], [6.683, 7.696, 7.987], [10.325, 5.761, 11.515], [1.25, 7.912, 9.376], [6.761, 9.92, 11.502], [2.654, 5.58, 9.044], [7.82, 4.75, 7.145], [2.595, 2.684, 7.422], [5.491, 1.182, 6.259], [0.174, 0.478, 10.436], [5.748, 3.736, 14.456], [5.836, 0.263, 12.544], [5.907, 9.684, 10.151], [7.615, 5.301, 8.664], [2.109, 6.927, 8.402], [10.08, 1.79, 8.258], [6.804, 6.76, 10.429], [6.416, 6.373, 8.872], [4.412, 10.348, 8.221], [3.906, 3.559, 7.741], [4.159, 0.345, 6.684], [8.022, 0.25, 10.959], [7.199, 8.534, 12.191], [9.396, 4.462, 6.982], [5.211, 3.065, 17.353], [4.33, 1.164, 10.56], [6.806, 7.455, 6.376], [1.114, 6.364, 7.27], [6.284, 1.548, 8.755], [2.072, 2.208, 8.858], [2.573, 7.153, 5.24], [4.028, 4.717, 8.862], [5.128, 5.672, 8.209], [0.649, 2.945, 10.674], [10.124, 7.653, 9.378], [6.64, 1.864, 7.19], [7.368, 5.939, 6.12], [3.557, 4.712, 13.25], [9.487, 0.4, 11.591], [9.864, 4.404, 12.244], [9.191, 9.82, 14.42], [9.496, 8.738, 6.448], [3.752, 9.564, 5.792], [1.523, 3.654, 6.748], [4.322, 0.792, 12.149], [0.627, 1.799, 9.52], [4.185, 4.561, 10.527], [0.493, 5.216, 5.052], [9.106, 6.667, 12.193], [6.892, 3.44, 6.913], [0.983, 2.546, 13.427], [9.544, 8.254, 8.009], [1.056, 6.641, 5.678], [10.082, 6.084, 9.91], [9.072, 8.372, 10.382], [9.348, 1.868, 12.28], [3.296, 7.754, 7.657], [2.926, 1.389, 6.531], [8.011, 1.134, 6.792], [9.659, 9.87, 12.839], [4.221, 3.404, 13.936], [10.473, 7.84, 5.495], [5.292, 7.533, 5.76], [9.605, 1.288, 6.764], [10.063, 10.273, 6.382], [5.25, 0.471, 9.42], [0.107, 3.94, 6.044], [7.954, 8.522, 5.905], [10.096, 2.412, 5.656], [8.023, 7.477, 11.285], [3.202, 2.254, 19.806], [5.831, 0.499, 18.432], [1.932, 4.05, 22.131], [8.652, 0.549, 23.512], [7.197, 2.066, 18.454], [4.651, 7.555, 21.937], [3.405, 0.551, 23.522], [6.066, 2.301, 22.412], [4.915, 8.589, 14.137], [1.013, 7.67, 15.638], [1.572, 2.327, 18.481], [9.903, 4.053, 21.926], [0.618, 0.677, 18.347], [9.902, 0.552, 21.93], [4.701, 2.304, 23.888], [3.318, 0.93, 17.524], [4.651, 0.555, 21.934], [0.819, 5.801, 22.412], [0.987, 5.664, 15.838], [8.613, 5.936, 20.023], [8.355, 0.376, 18.186], [9.9, 7.552, 21.927], [1.932, 7.553, 22.132], [5.726, 2.447, 20.19], [9.95, 2.304, 23.886], [7.51, 9.302, 23.936], [7.509, 5.797, 23.941], [9.862, 7.591, 19.71], [6.066, 9.301, 22.414], [10.486, 3.963, 18.118], [5.878, 7.599, 18.516], [2.259, 2.301, 23.948], [4.471, 7.536, 19.884], [9.784, 0.405, 19.774], [3.293, 7.204, 18.138], [2.26, 9.302, 23.947], [0.53, 9.23, 20.322], [3.404, 7.551, 23.524], [7.181, 0.551, 22.121], [4.651, 4.059, 21.937], [1.931, 0.551, 22.134], [3.501, 9.416, 19.409], [0.819, 2.301, 22.416], [2.606, 4.391, 18.465], [7.19, 6.02, 18.496], [0.637, 5.773, 20.238], [9.951, 9.297, 23.887], [8.655, 7.548, 23.513], [9.423, 4.025, 19.883], [7.508, 2.299, 23.935], [4.481, 0.663, 19.863], [7.147, 9.279, 18.671], [0.818, 9.3, 22.415], [3.631, 9.128, 17.412], [7.182, 4.051, 22.122], [5.723, 5.612, 20.065], [5.129, 0.873, 15.194], [2.115, 7.804, 13.989], [7.178, 7.549, 22.128], [3.404, 4.051, 23.523], [9.95, 5.798, 23.884], [8.654, 4.048, 23.511], [3.225, 5.915, 20.288], [7.707, 4.051, 18.7], [4.701, 5.802, 23.898], [0.697, 7.084, 18.116], [2.258, 5.802, 23.943], [4.225, 4.08, 19.877], [8.538, 9.229, 20.098], [8.403, 7.655, 18.127], [4.703, 9.304, 23.893], [6.064, 5.799, 22.42], [4.07, 2.183, 12.888], [3.285, 10.06, 12.454], [3.219, 5.548, 11.747], [9.847, 8.514, 15.094], [9.858, 0.64, 15.126], [6.728, 5.405, 16.614], [4.276, 1.854, 16.385], [5.869, 9.769, 15.029], [3.489, 8.413, 13.118], [1.952, 6.039, 18.918], [5.523, 9.155, 16.632], [0.561, 2.47, 20.249], [5.828, 9.32, 20.354], [9.589, 3.637, 15.194], [1.115, 2.645, 16.308], [7.519, 2.485, 16.481], [0.075, 2.171, 14.904], [2.095, 9.133, 16.324], [3.853, 7.2, 11.86], [0.218, 4.263, 16.397], [6.47, 3.796, 16.067], [3.439, 2.95, 15.299], [7.58, 9.843, 14.68], [8.578, 2.141, 19.997]]}, "structure_after_r2SCAN": {"cell_angstrom": [10.5, 10.5, 29.0], "elements": "Si Si O O Si O Si O Si Si O O O O O O Si O O Si O O Si O O O O O Si O O O O Si O O Si Si O O Si O Si Si O O Si Si O O O O O O Si O O O O O O O Si O O Si O Si Si O O Si O O O Hf Hf O Hf Hf O Hf Hf O O O O O O Hf O O O O O O O O O Hf Hf O O O Hf Hf O O O Hf O O O O Hf O Hf O O Hf Hf O Hf Hf Hf Hf O O O O O Hf O Hf O O O O O Hf O O O Hf O O Ge O O O Ge Ge Ge Ge O O O O O O Ge O O Ge Ge O O O", "tags": "101011110001111000100001101100000001100111100011101010011100011000010001112212221112122122111221222121121112122221211122121121211122221121211122111111111111111111111111", "positions_angstrom": [[0.034, 2.968, 12.09], [3.743, 7.962, 6.092], [1.542, 5.925, 11.736], [6.683, 7.696, 7.987], [10.409, 5.795, 11.528], [1.262, 7.931, 9.358], [6.859, 9.961, 11.409], [2.646, 5.57, 9.027], [7.82, 4.75, 7.145], [2.595, 2.684, 7.422], [5.491, 1.182, 6.259], [0.249, 0.533, 10.474], [6.194, 4.056, 14.159], [6.058, 0.43, 12.43], [5.911, 9.694, 10.133], [7.615, 5.301, 8.664], [2.109, 6.927, 8.402], [10.08, 1.79, 8.258], [6.817, 6.769, 10.429], [6.416, 6.373, 8.872], [4.412, 10.348, 8.221], [3.906, 3.559, 7.741], [4.159, 0.345, 6.684], [8.11, 0.245, 10.774], [7.284, 8.597, 12.143], [9.396, 4.462, 6.982], [5.908, 3.457, 17.182], [4.367, 1.225, 10.542], [6.806, 7.455, 6.376], [1.114, 6.364, 7.27], [6.284, 1.548, 8.755], [2.072, 2.208, 8.858], [2.573, 7.153, 5.24], [4.028, 4.717, 8.862], [5.128, 5.672, 8.209], [0.533, 3.048, 10.554], [10.146, 7.631, 9.362], [6.64, 1.864, 7.19], [7.368, 5.939, 6.12], [3.821, 4.945, 13.205], [9.49, 0.472, 11.549], [10.037, 4.454, 12.34], [9.266, 9.779, 14.409], [9.496, 8.738, 6.448], [3.752, 9.564, 5.792], [1.523, 3.654, 6.748], [4.529, 0.973, 12.148], [0.624, 1.828, 9.503], [4.222, 4.63, 10.519], [0.493, 5.216, 5.052], [9.134, 6.655, 12.172], [6.892, 3.44, 6.913], [1.101, 2.345, 13.171], [9.544, 8.254, 8.009], [1.056, 6.641, 5.678], [10.151, 6.064, 9.911], [9.112, 8.346, 10.367], [9.289, 1.953, 12.197], [3.296, 7.754, 7.657], [2.926, 1.389, 6.531], [8.011, 1.134, 6.792], [9.572, 9.952, 12.802], [4.619, 3.678, 13.806], [10.473, 7.84, 5.495], [5.292, 7.533, 5.76], [9.605, 1.288, 6.764], [10.063, 10.273, 6.382], [5.249, 0.481, 9.414], [0.107, 3.94, 6.044], [7.954, 8.522, 5.905], [10.096, 2.412, 5.656], [8.054, 7.477, 11.272], [4.075, 2.627, 19.519], [6.673, 0.747, 17.903], [2.832, 4.326, 21.665], [9.551, 0.825, 23.047], [8.013, 2.351, 18.041], [5.55, 7.831, 21.472], [4.304, 0.827, 23.057], [6.965, 2.576, 21.946], [5.308, 8.661, 13.867], [1.208, 7.728, 15.465], [2.453, 2.696, 18.153], [10.802, 4.329, 21.461], [1.708, 0.843, 18.088], [10.801, 0.828, 21.465], [5.6, 2.58, 23.423], [4.041, 1.363, 17.4], [5.55, 0.831, 21.469], [1.718, 6.077, 21.947], [1.487, 5.7, 15.322], [9.434, 6.182, 19.591], [9.24, 0.672, 17.802], [10.799, 7.828, 21.462], [2.831, 7.829, 21.667], [6.659, 2.686, 19.736], [10.849, 2.58, 23.421], [8.409, 9.578, 23.471], [8.408, 6.073, 23.476], [10.657, 7.822, 19.289], [6.965, 9.577, 21.949], [11.346, 4.143, 17.74], [6.699, 7.926, 17.974], [3.158, 2.577, 23.482], [5.268, 7.921, 19.367], [10.649, 0.665, 19.353], [3.705, 7.733, 17.98], [3.159, 9.578, 23.481], [1.407, 9.426, 19.788], [4.303, 7.827, 23.059], [8.08, 0.827, 21.655], [5.55, 4.334, 21.471], [2.83, 0.827, 21.669], [4.223, 9.779, 19.358], [1.718, 2.577, 21.95], [3.414, 4.667, 17.994], [8.01, 6.305, 18.041], [1.502, 6.064, 19.822], [10.85, 9.573, 23.421], [9.554, 7.824, 23.048], [10.239, 4.276, 19.449], [8.407, 2.575, 23.47], [5.348, 0.966, 19.403], [8.011, 9.57, 18.28], [1.717, 9.576, 21.95], [3.209, 9.799, 17.468], [8.081, 4.327, 21.656], [6.636, 5.907, 19.572], [5.72, 1.127, 14.975], [2.423, 7.969, 13.933], [8.077, 7.825, 21.663], [4.303, 4.327, 23.058], [10.849, 6.074, 23.418], [9.553, 4.324, 23.046], [4.158, 6.15, 19.794], [8.605, 4.32, 18.16], [5.6, 6.078, 23.433], [1.3, 7.093, 17.62], [3.157, 6.078, 23.478], [5.135, 4.381, 19.371], [9.395, 9.508, 19.705], [9.231, 7.95, 17.72], [5.602, 9.58, 23.427], [6.963, 6.075, 21.954], [4.381, 2.411, 12.829], [3.498, 10.276, 12.581], [3.315, 5.704, 11.713], [9.979, 8.415, 14.862], [10.014, 0.595, 15.064], [7.476, 5.699, 16.17], [5.054, 2.154, 16.198], [5.917, 9.835, 15.035], [3.754, 8.561, 13.036], [2.744, 6.28, 18.511], [4.848, 9.509, 16.427], [1.394, 2.713, 19.83], [6.697, 9.623, 19.874], [10.054, 3.607, 15.039], [1.65, 2.576, 15.947], [7.956, 2.655, 16.016], [0.385, 2.041, 14.767], [1.829, 9.427, 16.201], [3.94, 7.363, 11.711], [0.887, 4.278, 15.964], [7.097, 4.11, 15.675], [4.041, 3.256, 15.278], [7.71, 9.71, 15.011], [9.427, 2.417, 19.579]]}, "run_times": ["melt and quench of 2 cells with the learned potential PET-MAD, 64 runs (168 atoms): 2,081 to 5,471 s each on 4 vCPUs (AMD EPYC, Intel Xeon).", "r²SCAN relaxation, 127 runs (168 atoms): 105 to 749 s each on 16 vCPUs (AMD EPYC, Intel Xeon).", "HSE06 single point, 4 runs (168 atoms): 431 to 1,491 s each on 16 vCPUs (AMD EPYC, Intel Xeon)."]}